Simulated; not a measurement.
{"formula": "SrPdGe3", "space_group": "I4mm", "property": "surface energy and work function", "of": {"face": "(1 0 1)", "terminations": ["Ge, with Pd at 0.46 Å beneath it as cut", "Sr, with Ge at 1.05 Å beneath it as cut"]}, "method": {"name": "r²SCAN on a slab", "program": "dft", "known_error": "In our r²SCAN tests, work functions were 0.2 eV too low on average and up to 0.7 (37 faces of 16 crystals), and five elements' mean surface energies within 21% of measurement; compounds' are untested."}, "notes": ["The surface stress is rough: in our test on one face of a metal, it went from 0.8 to 1.9 N/m with the mesh and the thickness.", "The cut breaks 23.9 Sr–Ge (3.33 to 3.45 Å), 8.0 Sr–Pd (3.50 Å), 4.0 Ge–Ge (2.69 Å) and 4.0 Pd–Ge (2.52 Å) bonds per nm², for the two new faces together.", "The slab's two sides differ, so its energy and stress are their means, and any pair of numbers is in the order of the terminations.", "The slab is bare and stoichiometric. A learned potential (PET-OMat) chose its cut and starting positions, from which r²SCAN relaxed it, with its middle held. A reconstruction may have been missed, and no other thickness was tried."], "structure": {"cell": {"a": 4.484, "c": 10.277}, "sites": [["Sr", "2a", 0, 0, 0], ["Pd", "2a", 0, 0, 0.3561], ["Ge", "2a", 0, 0, 0.6], ["Ge", "4b", 0, 0.5, 0.2451]], "relaxed_in": "r²SCAN", "starting_structure": "a calculated one from the Materials Project", "slab": {"atoms": 20, "thickness_A": 16.4, "surface_cell": {"a": 4.48, "b": 6.04, "gamma": 111.8}}}, "values": {"mean_surface_energy_J_per_m2": 0.94, "work_function_eV": [4.7, 2.35], "mean_tensile_surface_stress_averaged_over_directions_N_per_m": 1.2, "outer_atoms_move_out_from_slab_middle_A": [{"Ge": -0.14}, {"Sr": -0.32}]}, "ground_state": {"method": "r²SCAN", "program": "dft", "energy_above_hull_meV_per_atom": 0, "magnetic_order": "none"}, "notes_on_the_results": {"notes": ["Another cut of this face gives 0.88 J/m², as the mean of its two sides."]}, "run_times": {"this_property": ["The learned potential PET-OMat, first guess at the structure, which DFT may not use (5 atoms): 11 s on 4 vCPUs (AMD EPYC).", "The learned potential PET-OMat, screening and relaxations of candidate slabs, 3 runs (at most 112 atoms): from 23 s (1 face) to 3.9 min (12 faces) on 16 vCPUs, summing to 4.9 min.", "r²SCAN relaxation in a fixed cell, 5 runs (cell with vacuum, 4 steps): from 15 s (15 atoms, 81 k-points) to 1.8 min (40 atoms, 30 k-points) on 16 vCPUs (AMD EPYC), summing to 4.8 min.", "r²SCAN single point, 7 runs: from 31 s (10 atoms, 1,053 k-points) to 3.5 min (40 atoms, 63 k-points, cell with vacuum) on 16 vCPUs (AMD EPYC), summing to 9.2 min.", "r²SCAN single point, 3 runs: from 33 s (5 atoms, 13×13×13 k-mesh) to 90 s (5 atoms, 2,704 k-points) on 4 vCPUs (AMD EPYC), summing to 2.9 min.", "Together these used 5.2 vCPU-hours.", "These runs were for 5 cuts of its faces together."]}}